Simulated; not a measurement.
{"formula": "CuGa2AsTe2", "space_group": "I-4m2", "property": "point defect", "of": {"defect": "Ga vacancy"}, "method": {"name": "r²SCAN+rVV10 supercell at one k-point, searched from several starting structures in PBEsol, corrected for its size, and set against HSE06's band edges", "program": "VASP 6.6.1, with our DFT code for the band edges and the permittivity, and pydefect 0.10.1 for the correction", "known_error": "This sort of defect wasn't checked systematically, but donors' levels deeper than 0.1 eV were 0.4 eV from measured ones on average, and anion vacancies' 0.6 eV; formation energies were 0.5 eV off for Schottky and Frenkel pairs, nearly all in halides, and a like calculation of neutral oxygen vacancies was 0.8 eV off."}, "notes": ["At a charge of −1 or above, the vacancy's holes can bond the anions around it in many ways. So further starting structures brought those anions together, or moved one towards the empty site. The most promising new structures, if any, were also relaxed in r²SCAN+rVV10, and count where it finds them clearly lower. A still lower one isn't ruled out.", "The remaining notes are on the crystal's structure and ground state.", "The ground state's two gaps alone don't show whether spin–orbit coupling has inverted the bands.", "r²SCAN+rVV10 puts Cu's and Ag's filled d levels too high, so such a compound's gap is typically 0.6 to 1.1 eV too narrow, and can close.", "With spin–orbit coupling a gap in r²SCAN+rVV10 is usually too narrow, unless the bands are inverted, so it needn't be nearer the real one than the gap without."], "caution": "Some of these results are doubtful; see the notes after them.", "structure": {"cell": {"a": 4.141, "c": 17.755}, "sites": [["Cu", "2a", 0, 0, 0], ["Ga", "4e", 0, 0, 0.3266], ["As", "2c", 0, 0.5, 0.25], ["Te", "4f", 0, 0.5, 0.582]], "relaxed_in": "r²SCAN+rVV10", "starting_structure": "a calculated one, made by putting other elements into a structure from the Materials Project or the Crystallography Open Database and relaxing it with the learned potential PET-OMat"}, "values": {"host_band_gap_eV": 0.94, "stable_charges": [-1, -2, -3], "further_charges_may_be_stable": true, "transition_levels": [{"charges": "-1/-2", "above_valence_band_eV": null, "below_conduction_band_eV": null}, {"charges": "-2/-3", "above_valence_band_eV": 0.51, "below_conduction_band_eV": 0.43}], "formation_energy_with_fermi_level_at_valence_band_top_eV": {"-1": null, "-2": 2.27, "-3": 2.78}, "formation_energy_with_fermi_level_in_mid_gap_eV": 1.32, "growth_for_these_energies": {"favours_the_defect": "most", "chemical_potentials_from_elements_at_0_K_eV": {"Ga": -0.88}, "in_equilibrium_with": ["the phases into which the crystal would decompose, in its place", "elemental As", "solid GaAs from the Materials Project"]}, "opposite_growth": {"chemical_potentials_from_elements_at_0_K_eV": {"Ga": -0.4}, "in_equilibrium_with": ["the phases into which the crystal would decompose, in its place", "solid CuGaTe₂ from the Materials Project", "solid Cu₃Ga from the Materials Project", "solid GaTe from the Materials Project"], "adds_to_formation_energy_eV": 0.48}, "unpaired_electrons": {"-2": 1, "-3": 0}}, "ground_state": {"method": "r²SCAN+rVV10", "program": "our DFT code", "energy_above_hull_meV_per_atom": 17, "magnetic_order": "none"}, "notes_on_the_results": {"notes": ["Charges from +1 to −3 were calculated, in a supercell of 54 atoms whose images lie 12.4 Å apart. There, at one mean-value k-point, away from Γ, VASP relaxed 14 defect structures with PBEsol, and then, with r²SCAN+rVV10, the best at each charge that the defect held. A relaxation stops, often at its first step in the second functional, once it is predicted to gain under 4 meV more in the first or 8 meV in the second, and that gain is counted. One that runs out of steps may have up to 50 meV left. The size correction (after Kumagai and Oba) uses a static permittivity of 12.3 to 12.5 by axis, from our DFT code's perturbation theory with r²SCAN. That functional gives this crystal a direct gap of only 0.42 eV, so the permittivity is a rough one, from a coarse k-mesh that avoids the points of high symmetry.", "Aligned by the mean electrostatic potential, HSE06's valence-band top lies 0.36 eV below r²SCAN+rVV10's, and its conduction-band bottom 0.19 eV above r²SCAN+rVV10's, whose gap is 0.40 eV with the supercell's settings. These values leave out spin–orbit coupling, which narrows the ground state's gap by 0.15 eV. Unless it is said below, a deep level stays put while those edges move, so its depth changes by that edge's shift.", "The level (−1/−2) isn't given: a further hole may well be held like the one before it, but this method can't show how deeply. It isn't known whether the defect can turn positive. At a charge of −2 the hole has a wide orbital made of the band's own states, so that hole's energy is counted from the valence-band top, and moves with it from r²SCAN to HSE06.", "At a charge of −3, its 2 nearest As (at first 2.48 Å away) move about 0.3 Å inwards, and its 2 nearest Te (at first 2.63 Å away) move about 0.2 Å inwards. At a charge of −2, with one unpaired electron and 42% of the atoms' spin on two Te, three Cu and one As, its 2 nearest As (at first 2.48 Å away) move about 0.25 Å inwards, and its 2 nearest Te (at first 2.63 Å away) move by 0.1 to 0.3 Å inwards.", "These energies put the crystal 17 meV per atom above its competing phases of other formulas, which is within the functional's error, so it is taken as level with them, which narrows the chemical potentials' range or fixes them.", "The following capture's numbers are only for information, and aren't settled, since a carrier has a wide orbital, which so small a cell confines. At a charge of −3 the defect can capture a hole from the valence-band top, which frees 0.51 eV. The atoms then move, by 1.1 amu^½ Å in mass-weighted distance, and give 0.02 eV to phonons, so the emission peaks at 0.49 eV. They relax too little within the cell for the phonons' energy to be told from noise, but by a classical estimate the band is 0.08 eV wide at half its height at 300 K. As it came, that energy is 19 meV, for a Huang–Rhys factor of 1.2, which is only for information. The two states' parabolas cross 2.5 eV up, which is the classical barrier to capture without light. Any error in HSE06's gap passes into these energies.", "With the Fermi level at the conduction-band bottom, Cu on Ga's site and a distant vacancy of Cu together cost 1.1 eV less, so there this vacancy may turn into such a pair. Whether a charge more positive than −1 is stable isn't known, since that turns on an energy that this method can't give.", "These numbers aren't settled, and are only for information. With the Fermi level at the valence-band top, the formation energy came out at 3.20 eV at a charge of +1, 2.09 eV or less at 0 and 2.13 eV or less at −1. A bound isn't a run's energy, but that of the next charge with a weakly bound carrier added.", "With the Fermi level less than 0.01 eV below the conduction-band bottom its energy is below zero, so it would form until it had pushed the Fermi level back.", "The size correction reaches 1.6 eV, so the energy at a charge of −3 is less sure."]}, "run_times": {"this_property": ["Our DFT code, r²SCAN single point, 2 runs (6 atoms): 8 s (64 k-points) and 9 s (243 k-points) on 4 vCPUs (AMD EPYC).", "Our DFT code, r²SCAN single point with band energies, 3 runs (6 atoms): from 9 s (147 k-points, bands at 4 k-points) to 16 s (144 k-points, bands at 87 k-points) on 4 vCPUs (AMD EPYC), summing to 38 s.", "Our DFT code, HSE06 single point with band energies (6 atoms, 147 k-points, bands at 4 k-points): 87 s on 16 vCPUs (AMD EPYC).", "Our DFT code, HSE06 single point (6 atoms, 147 k-points): 37 s on 16 vCPUs (AMD EPYC).", "Our DFT code, r²SCAN DFPT permittivity and Born charges with their ground state (6 atoms, 64 k-points): 4.2 min on 4 vCPUs (AMD EPYC).", "Our DFT code, r²SCAN DFPT Γ-point phonons with their ground state (6 atoms, 64 k-points): 18 min on 4 vCPUs (AMD EPYC).", "pydefect, finite-size charge corrections, 19 runs: 2 to 3 s each on 4 vCPUs (AMD EPYC), summing to 41 s.", "Its runs, timed or not, include those on the perfect crystal, and any on an element, but not those behind its hull of competing phases."]}}